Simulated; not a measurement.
{"formula": "HfFeAl", "space_group": "Amm2", "property": "electric field gradients and quadrupole couplings", "method": {"name": "r²SCAN", "program": "dft", "known_error": "In our tests on 74 crystals, none a known magnet or with a U, 83 quadrupole couplings lay typically 10% from the measured ones, but small ones can be far off, and in four salts with nearly degenerate d orbitals Fe's Mössbauer splittings were mostly 1.6 to 3 times too large."}, "notes": ["The gradients are for atoms at rest. Vzz is the tensor's principal value of largest size. A coupling is the size of eQVzz/h, for the isotope's tabulated quadrupole moment Q (Stone, IAEA, INDC(NDS)-0833, 2021). A site's number counts its element's sites in the structure's order.", "Spin–orbit coupling is left out, which can move the gradients at and beside Hf. In our tests it moved some heavy elements' by next to nothing, and Bi's in Bi₂Se₃ by over half.", "The remaining notes are on the crystal's structure and ground state.", "r²SCAN puts the magnetic metals Cr, Fe and Co too low in energy beside many of their compounds, so one that has been made can seem unstable, most of all where that element is among its competing phases.", "r²SCAN can give a metal moments that are too large, or that the real one lacks, and can choose the wrong order."], "caution": "Some of these results are doubtful; see the notes after them.", "values": {"sites": {"Hf1": {"Vzz_1e21_V_per_m2": -6.31, "asymmetry": 0.92, "isotope": "177Hf", "quadrupole_coupling_size_MHz": 514, "highest_NQR_line_MHz": 100}, "Hf2": {"Vzz_1e21_V_per_m2": -11.0, "asymmetry": 0.93, "isotope": "177Hf", "quadrupole_coupling_size_MHz": 896, "highest_NQR_line_MHz": 174}, "Fe1": {"Vzz_1e21_V_per_m2": -4.58, "asymmetry": 0.58}, "Fe2": {"Vzz_1e21_V_per_m2": 2.21, "asymmetry": 0.6}, "Fe3": {"Vzz_1e21_V_per_m2": -3.94, "asymmetry": 0.26}, "Al1": {"Vzz_1e21_V_per_m2": -1.02, "asymmetry": 0.05, "Vzz_axis": "towards a neighbouring Fe", "isotope": "27Al", "quadrupole_coupling_size_MHz": 3.62, "highest_NQR_line_MHz": 1.08}, "Al2": {"Vzz_1e21_V_per_m2": -1.39, "asymmetry": 0.09, "Vzz_axis": "at 23° to its shortest bond (to Fe)", "isotope": "27Al", "quadrupole_coupling_size_MHz": 4.91, "highest_NQR_line_MHz": 1.47}}}, "structure": {"cell": {"a": 8.354, "b": 5.115, "c": 8.792}, "sites": [["Hf", "4c", 0.1792, 0, 0], ["Hf", "4c", 0.3051, 0, 0.3346], ["Fe", "2a", 0, 0, 0.4987], ["Fe", "2b", 0.5, 0, 0.8356], ["Fe", "4d", 0, 0.2392, 0.2571], ["Al", "4c", 0.2406, 0, 0.6745], ["Al", "4e", 0.5, 0.2447, 0.08]], "relaxed_in": "r²SCAN", "starting_structure": "a calculated one from the Materials Project"}, "ground_state": {"method": "r²SCAN", "program": "dft", "energy_above_hull_meV_per_atom": 9, "magnetic_order": "antiferromagnetic", "kind_of_order_is_decided_in_this_method": false}, "notes_on_the_results": {"notes": ["By Löwdin's projections, Al1's p orbital along the axis of Vzz holds 0.95 electrons, and the two across it 0.86 each on average; Al2's p orbital along the axis of Vzz holds 0.96 electrons, and the two across it 0.80 each on average. These counts move charge from anions to cations, so they compare only between sites with like neighbours, and to about 0.03 electron. In our tests an imbalance of under 0.2 electron followed the gradient poorly.", "At Hf1, Hf2, Fe1, Fe2 and Fe3, a coarser mesh of k-points may change the gradient by up to a quarter, or by 0.04 × 10²¹ V/m² where it is small.", "The gradients are those of the magnetic state, whose order, uneven filling of the orbitals or slight distortion can give a site a gradient or an asymmetry that the structure's symmetry forbids. Where it makes a site's atoms differ, the largest is given. Vzz runs from −1.02 to −0.88 at Al1, from −6.31 to −5.22 at Hf1 and from −11.0 to +10.9 at Hf2. An NQR line leaves out the hyperfine field of that order, which would split it.", "Where the asymmetry is near 1, Vzz's sign and axis say little.", "The remaining notes are on the crystal's structure and ground state.", "Learned potentials relaxed some other structures of this formula and put them higher, and DFT didn't calculate them, so one may still be lower.", "The magnetic order is undecided, since the lowest states are too close to rank with confidence.", "In its magnetic order, a distortion shifts atoms by up to 0.01 Å, which is averaged out in the structure that is given."]}, "run_times": {"this_property": ["r²SCAN single point with electric field gradients, 2 runs (24 atoms, spin-polarised): 4.5 min (240 k-points) and 18 min (512 k-points) on 16 vCPUs (AMD EPYC).", "r²SCAN single point (24 atoms, 256 k-points, spin-polarised): 5.9 min on 16 vCPUs (AMD EPYC).", "Together these used 7.7 vCPU-hours."]}}